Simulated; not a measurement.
{"formula": "La8Cu2Zn", "space_group": "C2/m", "property": "optical response and colour of a metal", "method": {"name": "r²SCAN", "program": "dft", "known_error": "In our tests on 21 metals, its reflectance near 633 nm missed the measured one by 4 percentage points in the median, but by 19 to 28 in copper, TiN and AuAl₂, and in an earlier test by 38 in VN."}, "notes": ["The spectrum is that of independent particles, without local fields or spin–orbit coupling. The free electrons' damping isn't calculated, but taken as 0.1 eV. The transitions between bands are smeared by 0.1 eV, and their lifetimes, which would smooth peaks and dips, are left out.", "A reflectance is a flat surface's at normal incidence, and the colour is that of its mirror reflection in daylight. They and ε are means over polarisations. The film is free-standing and has that mean ε, and the sunlight is AM1.5G. The sphere is far smaller than the wavelength, and a value for a range is a mean over photon energy.", "r²SCAN misplaces the f levels of La, so the transitions from or to them are unreliable.", "The lowest plasmon is taken as the first energy at which ε₁ rises through zero with an ε₂ under 2, or under 5 if that zero is sharp. The strongest peak of energy loss can lie far higher. Over 8 eV ε₁ often grazes zero, so the plasmon can be many eV wide, and another zero could have counted. Its energy hasn't been tested against measurement."], "structure": {"cell": {"a": 18.738, "b": 5.25, "c": 7.152, "beta": 109.32}, "sites": [["La", "4i", 0.0877, 0, 0.4713], ["La", "4i", 0.1753, 0, 1.0015], ["La", "4i", 0.3061, 0, 0.6586], ["La", "4i", 0.4727, 0, 0.2203], ["Cu", "4i", 0.3256, 0, 0.2711], ["Zn", "2a", 0, 0, 0]], "relaxed_in": "r²SCAN", "starting_structure": "a calculated one from the Alexandria database"}, "values": {"unscreened_plasma_energy_of_free_electrons_eV": 2.79, "least_unscreened_plasma_energy_over_polarisations_eV": 2.62, "polarisation_of_plasmon_and_onset": "in the direction in which the crystal conducts best", "lowest_plasmon_eV": 10.71, "interband_onset_eV": null, "reflectance_percent": {"450 nm": 66, "550 nm": 68, "633 nm": 68, "650 nm": 68}, "permittivity_at_633_nm": {"ε1": -13, "ε2": 24}, "interband_ε2": {"0.5 eV": 94, "0.75 eV": 67, "1 eV": 49, "1.25 eV": 41, "1.5 eV": 35, "2 eV": 23, "3 eV": 8.2, "5 eV": 4.6}, "plasmonic_quality_−ε1/ε2_at_633_nm": 0.54, "colour_CIELAB": {"L*": 86, "a*": -1, "b*": 2, "C*": 3}, "sunlight_absorbed_by_an_opaque_piece_percent": 32, "daylight_through_a_10_nm_film_percent": 21, "width_of_hyperbolic_range_eV": 0.0, "absorption_of_a_small_sphere_in_water_um2_per_um3": {"400 to 700 nm": 17, "700 to 1350 nm": 3.7}, "mean_interband_ε2_from_800_to_2500_nm": 54}, "ground_state": {"method": "r²SCAN", "program": "dft", "energy_above_hull_meV_per_atom": 10, "magnetic_order": "none"}, "notes_on_the_results": {"notes": ["The free electrons' plasma energy is 2.79 eV (2.9 along b, 2.8 at 9° from c and 2.6 nearly perpendicular to the bc plane). The plasmon is given for light polarised in the direction in which the crystal conducts best. With the transitions between bands, the lowest plasmon lies at 10.71 eV, where that polarisation's ε₁ rises through zero and ε₂, with the free electrons' part, is 0.56.", "For light polarised in the direction in which the crystal conducts best, the ε₂ of the transitions between bands is already over 1 at 0.3 eV, the lowest energy that is looked at, so no onset is given. A clear window, in which it stays under 1 just above the plasmon, is looked for only where the plasmon lies under 5 eV.", "The absorption of a small sphere of it in water has no strong, clear peak between 0.5 and 5 eV, but rises to 115 μm² per μm³ by 5 eV. The sphere's plasmon needs ε₁ near −3.5 and a small ε₂.", "From 0.60 eV to 0.67 eV, ε₁ is negative for one polarisation and positive for another. But to count as hyperbolic it has to be larger in size than ε₂ in both, and no such range is 0.05 eV wide. Within that stretch it comes nearest at 0.64 eV, where ε is −19 + 94i nearly perpendicular to the bc plane and 0.47 + 75i at 7° from c."]}, "run_times": {"this_property": ["r²SCAN single point with independent-particle optics (11 atoms, 200 k-points, 100-point k-mesh for the optics, 258 bands, k·p interpolation between the k-points): 77 s on 16 vCPUs (AMD EPYC)."]}}